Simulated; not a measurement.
{"formula": "Mg(NH3)2Br2", "space_group": "Pnma", "property": "infrared spectrum", "method": {"name": "r²SCAN+rVV10, from the harmonic vibrations at Γ and the Born charges, with the response to a field in r²SCAN", "program": "dft", "known_error": "In our tests of r²SCAN on 200 measured infrared and Raman lines of 41 crystals, half of the frequencies were within 1.6% and nine in ten within 7%, soft ones worst, but no intensity was compared with a measurement."}, "notes": ["By symmetry, the optical modes are 19Ag + 14B1g + 19B2g + 14B3g, seen in Raman spectra alone; 18B1u + 13B2u + 18B3u, seen in infrared spectra alone; and 14Au, seen in neither.", "Only a few kinds of bond are examined in naming a mode's motion, so it may also stretch others.", "The lines are at their harmonic, transverse frequencies. Stability away from Γ wasn't calculated. Intensities are areas, averaged over directions and for a mole of the formula as it's written. A relative one has the largest as 100, and is null where symmetry forbids the line. Brackets give the direction of the field that is absorbed. Only the main shares of the kinetic energy are given.", "Harmonic stretches of bonds to H lie several per cent above the real ones.", "The remaining notes are on the crystal's structure and ground state.", "The gap in r²SCAN+rVV10 is typically 20 to 30% too narrow, by our tests."], "caution": "Some of these results are doubtful; see the notes after them.", "values": {"infrared_active_lines": 49, "strongest_line_cm-1": 1283, "its_intensity_km_per_mol": 361, "total_intensity_km_per_mol": 3053, "highest_polar_longitudinal_frequency_cm-1": 3521, "lines": [{"frequency_cm-1": 27, "symmetry": "B1u (∥ c)", "relative_intensity": 0, "raman_active": false, "kinetic_energy": "Br 75%"}, {"frequency_cm-1": 40, "symmetry": "B1g", "relative_intensity": null, "raman_active": true, "kinetic_energy": "H 95%", "motion": "turns NH₃ groups"}, {"frequency_cm-1": 42, "symmetry": "B3g", "relative_intensity": null, "raman_active": true, "kinetic_energy": "H 98%", "motion": "turns NH₃ groups"}, {"frequency_cm-1": 44, "symmetry": "Au", "relative_intensity": null, "raman_active": false, "kinetic_energy": "Br 78%"}, {"frequency_cm-1": 46, "symmetry": "Ag", "relative_intensity": null, "raman_active": true, "kinetic_energy": "Br 85%"}, {"frequency_cm-1": 50, "symmetry": "B2u (∥ b)", "relative_intensity": 0, "raman_active": false, "kinetic_energy": "Br 79%"}, {"frequency_cm-1": 68, "symmetry": "B2g", "relative_intensity": null, "raman_active": true, "kinetic_energy": "Br 91%"}, {"frequency_cm-1": 70, "symmetry": "Au", "relative_intensity": null, "raman_active": false, "kinetic_energy": "Br 94%"}, {"frequency_cm-1": 72, "symmetry": "B3g", "relative_intensity": null, "raman_active": true, "kinetic_energy": "Br 90%"}, {"frequency_cm-1": 72, "symmetry": "B3u (∥ a)", "relative_intensity": 0, "raman_active": false, "kinetic_energy": "Br 86%"}, {"frequency_cm-1": 76, "symmetry": "Au", "relative_intensity": null, "raman_active": false, "kinetic_energy": "H 88%", "motion": "turns NH₃ groups"}, {"frequency_cm-1": 80, "symmetry": "B1g", "relative_intensity": null, "raman_active": true, "kinetic_energy": "Br 91%"}, {"frequency_cm-1": 82, "symmetry": "B2u (∥ b)", "relative_intensity": 3, "raman_active": false, "kinetic_energy": "H 88%", "motion": "turns NH₃ groups"}, {"frequency_cm-1": 83, "symmetry": "B1g", "relative_intensity": null, "raman_active": true, "kinetic_energy": "Br 96%"}, {"frequency_cm-1": 83, "symmetry": "Ag", "relative_intensity": null, "raman_active": true, "kinetic_energy": "Br 68%, Mg 19%"}, {"frequency_cm-1": 87, "symmetry": "B3g", "relative_intensity": null, "raman_active": true, "kinetic_energy": "Br 99%"}, {"frequency_cm-1": 92, "symmetry": "B2g", "relative_intensity": null, "raman_active": true, "kinetic_energy": "Br 72%, Mg 24%"}, {"frequency_cm-1": 93, "symmetry": "B2u (∥ b)", "relative_intensity": 0, "raman_active": false, "kinetic_energy": "Br 90%"}, {"frequency_cm-1": 93, "symmetry": "Au", "relative_intensity": null, "raman_active": false, "kinetic_energy": "Br 89%"}, {"frequency_cm-1": 100, "symmetry": "B3g", "relative_intensity": null, "raman_active": true, "kinetic_energy": "Br 85%"}, {"frequency_cm-1": 109, "symmetry": "B1g", "relative_intensity": null, "raman_active": true, "kinetic_energy": "Br 88%"}, {"frequency_cm-1": 119, "symmetry": "B2g", "relative_intensity": null, "raman_active": true, "kinetic_energy": "Br 64%, N 18%"}, {"frequency_cm-1": 119, "symmetry": "B1u (∥ c)", "relative_intensity": 0, "raman_active": false, "kinetic_energy": "Br 90%"}, {"frequency_cm-1": 120, "symmetry": "Ag", "relative_intensity": null, "raman_active": true, "kinetic_energy": "Br 97%"}, {"frequency_cm-1": 125, "symmetry": "B2g", "relative_intensity": null, "raman_active": true, "kinetic_energy": "N 34%, Mg 32%, Br 26%"}, {"frequency_cm-1": 126, "symmetry": "Ag", "relative_intensity": null, "raman_active": true, "kinetic_energy": "N 47%, Mg 42%", "motion": "shifts NH₃ groups"}, {"frequency_cm-1": 127, "symmetry": "Au", "relative_intensity": null, "raman_active": false, "kinetic_energy": "H 67%, N 29%", "motion": "turns NH₃ groups"}, {"frequency_cm-1": 129, "symmetry": "B3u (∥ a)", "relative_intensity": 0, "raman_active": false, "kinetic_energy": "Br 95%"}, {"frequency_cm-1": 130, "symmetry": "B1g", "relative_intensity": null, "raman_active": true, "kinetic_energy": "H 57%, N 31%"}, {"frequency_cm-1": 135, "symmetry": "B2u (∥ b)", "relative_intensity": 2, "raman_active": false, "kinetic_energy": "H 59%, N 23%"}, {"frequency_cm-1": 140, "symmetry": "B2u (∥ b)", "relative_intensity": 5, "raman_active": false, "kinetic_energy": "N 31%, Mg 31%, H 30%"}, {"frequency_cm-1": 140, "symmetry": "B3g", "relative_intensity": null, "raman_active": true, "kinetic_energy": "N 64%, H 32%", "motion": "shifts NH₃ groups"}, {"frequency_cm-1": 142, "symmetry": "B3u (∥ a)", "relative_intensity": 14, "raman_active": false, "kinetic_energy": "N 39%, Mg 35%, Br 18%"}, {"frequency_cm-1": 144, "symmetry": "B1g", "relative_intensity": null, "raman_active": true, "kinetic_energy": "N 62%, H 29%", "motion": "shifts NH₃ groups"}, {"frequency_cm-1": 146, "symmetry": "Au", "relative_intensity": null, "raman_active": false, "kinetic_energy": "N 48%, H 27%, Mg 21%", "motion": "shifts NH₃ groups"}, {"frequency_cm-1": 148, "symmetry": "B1u (∥ c)", "relative_intensity": 10, "raman_active": false, "kinetic_energy": "N 34%, Mg 33%, Br 26%"}, {"frequency_cm-1": 153, "symmetry": "B3g", "relative_intensity": null, "raman_active": true, "kinetic_energy": "H 58%, N 28%"}, {"frequency_cm-1": 154, "symmetry": "Ag", "relative_intensity": null, "raman_active": true, "kinetic_energy": "Mg 51%, N 29%, H 18%"}, {"frequency_cm-1": 155, "symmetry": "B2g", "relative_intensity": null, "raman_active": true, "kinetic_energy": "N 56%, H 26%", "motion": "shifts NH₃ groups"}, {"frequency_cm-1": 159, "symmetry": "B3u (∥ a)", "relative_intensity": 4, "raman_active": false, "kinetic_energy": "N 60%, H 25%", "motion": "shifts NH₃ groups"}, {"frequency_cm-1": 163, "symmetry": "B3u (∥ a)", "relative_intensity": 0, "raman_active": false, "kinetic_energy": "N 73%, H 26%", "motion": "shifts NH₃ groups"}, {"frequency_cm-1": 163, "symmetry": "B1u (∥ c)", "relative_intensity": 1, "raman_active": false, "kinetic_energy": "N 66%, H 26%", "motion": "shifts NH₃ groups"}, {"frequency_cm-1": 164, "symmetry": "B1u (∥ c)", "relative_intensity": 0, "raman_active": false, "kinetic_energy": "N 60%, H 26%", "motion": "shifts NH₃ groups"}, {"frequency_cm-1": 164, "symmetry": "B2g", "relative_intensity": null, "raman_active": true, "kinetic_energy": "Mg 56%, Br 27%"}, {"frequency_cm-1": 172, "symmetry": "Ag", "relative_intensity": null, "raman_active": true, "kinetic_energy": "N 33%, Br 30%, Mg 27%"}, {"frequency_cm-1": 172, "symmetry": "Au", "relative_intensity": null, "raman_active": false, "kinetic_energy": "Mg 59%, Br 22%"}, {"frequency_cm-1": 173, "symmetry": "Ag", "relative_intensity": null, "raman_active": true, "kinetic_energy": "N 62%, H 22%", "motion": "shifts NH₃ groups"}, {"frequency_cm-1": 174, "symmetry": "B2g", "relative_intensity": null, "raman_active": true, "kinetic_energy": "N 61%, H 22%, Br 15%", "motion": "shifts NH₃ groups"}, {"frequency_cm-1": 175, "symmetry": "B2u (∥ b)", "relative_intensity": 59, "raman_active": false, "kinetic_energy": "Mg 47%, Br 26%, N 22%"}, {"frequency_cm-1": 197, "symmetry": "B1g", "relative_intensity": null, "raman_active": true, "kinetic_energy": "N 45%, H 30%, Mg 18%"}, {"frequency_cm-1": 202, "symmetry": "B1u (∥ c)", "relative_intensity": 21, "raman_active": false, "kinetic_energy": "Mg 78%, Br 15%"}, {"frequency_cm-1": 203, "symmetry": "B3g", "relative_intensity": null, "raman_active": true, "kinetic_energy": "N 32%, H 32%, Mg 26%"}, {"frequency_cm-1": 203, "symmetry": "Au", "relative_intensity": null, "raman_active": false, "kinetic_energy": "H 56%, N 43%"}, {"frequency_cm-1": 205, "symmetry": "B2u (∥ b)", "relative_intensity": 0, "raman_active": false, "kinetic_energy": "H 53%, N 45%", "motion": "shifts NH₃ groups"}, {"frequency_cm-1": 219, "symmetry": "B3g", "relative_intensity": null, "raman_active": true, "kinetic_energy": "Mg 58%, H 33%"}, {"frequency_cm-1": 225, "symmetry": "B3u (∥ a)", "relative_intensity": 14, "raman_active": false, "kinetic_energy": "Mg 77%"}, {"frequency_cm-1": 252, "symmetry": "B1g", "relative_intensity": null, "raman_active": true, "kinetic_energy": "Mg 58%, H 39%"}, {"frequency_cm-1": 334, "symmetry": "B3u (∥ a)", "relative_intensity": 0, "raman_active": false, "kinetic_energy": "N 81%, H 18%", "motion": "shifts NH₃ groups"}, {"frequency_cm-1": 336, "symmetry": "B1u (∥ c)", "relative_intensity": 0, "raman_active": false, "kinetic_energy": "N 81%, H 18%", "motion": "shifts NH₃ groups"}, {"frequency_cm-1": 341, "symmetry": "Ag", "relative_intensity": null, "raman_active": true, "kinetic_energy": "N 81%, H 18%", "motion": "shifts NH₃ groups"}, {"frequency_cm-1": 341, "symmetry": "B2g", "relative_intensity": null, "raman_active": true, "kinetic_energy": "N 82%, H 17%", "motion": "shifts NH₃ groups"}, {"frequency_cm-1": 476, "symmetry": "B2g", "relative_intensity": null, "raman_active": true, "kinetic_energy": "Mg 56%, N 36%", "motion": "stretches Mg–N"}, {"frequency_cm-1": 478, "symmetry": "Ag", "relative_intensity": null, "raman_active": true, "kinetic_energy": "Mg 56%, N 35%", "motion": "stretches Mg–N"}, {"frequency_cm-1": 485, "symmetry": "B1u (∥ c)", "relative_intensity": 6, "raman_active": false, "kinetic_energy": "Mg 56%, N 36%", "motion": "stretches Mg–N"}, {"frequency_cm-1": 485, "symmetry": "B3u (∥ a)", "relative_intensity": 10, "raman_active": false, "kinetic_energy": "Mg 56%, N 36%", "motion": "stretches Mg–N"}, {"frequency_cm-1": 511, "symmetry": "B1g", "relative_intensity": null, "raman_active": true, "kinetic_energy": "H 83%, N 17%", "motion": "turns NH₃ groups"}, {"frequency_cm-1": 523, "symmetry": "B2u (∥ b)", "relative_intensity": 83, "raman_active": false, "kinetic_energy": "H 80%, N 16%", "motion": "turns NH₃ groups"}, {"frequency_cm-1": 524, "symmetry": "B3g", "relative_intensity": null, "raman_active": true, "kinetic_energy": "H 84%, N 16%", "motion": "turns NH₃ groups"}, {"frequency_cm-1": 529, "symmetry": "Au", "relative_intensity": null, "raman_active": false, "kinetic_energy": "H 82%, N 16%", "motion": "turns NH₃ groups"}, {"frequency_cm-1": 553, "symmetry": "Ag", "relative_intensity": null, "raman_active": true, "kinetic_energy": "H 83%", "motion": "turns NH₃ groups"}, {"frequency_cm-1": 555, "symmetry": "B2u (∥ b)", "relative_intensity": 2, "raman_active": false, "kinetic_energy": "H 87%", "motion": "turns NH₃ groups"}, {"frequency_cm-1": 558, "symmetry": "Au", "relative_intensity": null, "raman_active": false, "kinetic_energy": "H 87%", "motion": "turns NH₃ groups"}, {"frequency_cm-1": 558, "symmetry": "B2g", "relative_intensity": null, "raman_active": true, "kinetic_energy": "H 83%", "motion": "turns NH₃ groups"}, {"frequency_cm-1": 558, "symmetry": "B3u (∥ a)", "relative_intensity": 0, "raman_active": false, "kinetic_energy": "H 87%", "motion": "turns NH₃ groups"}, {"frequency_cm-1": 561, "symmetry": "Ag", "relative_intensity": null, "raman_active": true, "kinetic_energy": "H 87%", "motion": "turns NH₃ groups"}, {"frequency_cm-1": 567, "symmetry": "B2g", "relative_intensity": null, "raman_active": true, "kinetic_energy": "H 86%", "motion": "turns NH₃ groups"}, {"frequency_cm-1": 570, "symmetry": "B1u (∥ c)", "relative_intensity": 0, "raman_active": false, "kinetic_energy": "H 87%", "motion": "turns NH₃ groups"}, {"frequency_cm-1": 582, "symmetry": "B1g", "relative_intensity": null, "raman_active": true, "kinetic_energy": "H 82%", "motion": "turns NH₃ groups"}, {"frequency_cm-1": 602, "symmetry": "B3g", "relative_intensity": null, "raman_active": true, "kinetic_energy": "H 82%", "motion": "turns NH₃ groups"}, {"frequency_cm-1": 608, "symmetry": "B3u (∥ a)", "relative_intensity": 39, "raman_active": false, "kinetic_energy": "H 77%", "motion": "turns NH₃ groups"}, {"frequency_cm-1": 616, "symmetry": "B1u (∥ c)", "relative_intensity": 36, "raman_active": false, "kinetic_energy": "H 77%, N 16%", "motion": "turns NH₃ groups"}, {"frequency_cm-1": 1252, "symmetry": "Ag", "relative_intensity": null, "raman_active": true, "kinetic_energy": "H 84%, N 16%", "motion": "bends NH₃ groups"}, {"frequency_cm-1": 1256, "symmetry": "B3u (∥ a)", "relative_intensity": 14, "raman_active": false, "kinetic_energy": "H 84%, N 16%", "motion": "bends NH₃ groups"}, {"frequency_cm-1": 1270, "symmetry": "Ag", "relative_intensity": null, "raman_active": true, "kinetic_energy": "H 85%, N 15%", "motion": "bends NH₃ groups"}, {"frequency_cm-1": 1272, "symmetry": "B2g", "relative_intensity": null, "raman_active": true, "kinetic_energy": "H 84%, N 16%", "motion": "bends NH₃ groups"}, {"frequency_cm-1": 1274, "symmetry": "B3u (∥ a)", "relative_intensity": 88, "raman_active": false, "kinetic_energy": "H 84%, N 16%", "motion": "bends NH₃ groups"}, {"frequency_cm-1": 1274, "symmetry": "B1u (∥ c)", "relative_intensity": 3, "raman_active": false, "kinetic_energy": "H 84%, N 16%", "motion": "bends NH₃ groups"}, {"frequency_cm-1": 1283, "symmetry": "B1u (∥ c)", "relative_intensity": 100, "raman_active": false, "kinetic_energy": "H 85%, N 15%", "motion": "bends NH₃ groups"}, {"frequency_cm-1": 1302, "symmetry": "B2g", "relative_intensity": null, "raman_active": true, "kinetic_energy": "H 85%", "motion": "bends NH₃ groups"}, {"frequency_cm-1": 1610, "symmetry": "B2u (∥ b)", "relative_intensity": 25, "raman_active": false, "kinetic_energy": "H 95%", "motion": "bends NH₃ groups"}, {"frequency_cm-1": 1610, "symmetry": "Au", "relative_intensity": null, "raman_active": false, "kinetic_energy": "H 95%", "motion": "bends NH₃ groups"}, {"frequency_cm-1": 1613, "symmetry": "B1g", "relative_intensity": null, "raman_active": true, "kinetic_energy": "H 95%", "motion": "bends NH₃ groups"}, {"frequency_cm-1": 1615, "symmetry": "B3g", "relative_intensity": null, "raman_active": true, "kinetic_energy": "H 95%", "motion": "bends NH₃ groups"}, {"frequency_cm-1": 1619, "symmetry": "Au", "relative_intensity": null, "raman_active": false, "kinetic_energy": "H 95%", "motion": "bends NH₃ groups"}, {"frequency_cm-1": 1620, "symmetry": "B1g", "relative_intensity": null, "raman_active": true, "kinetic_energy": "H 95%", "motion": "bends NH₃ groups"}, {"frequency_cm-1": 1624, "symmetry": "B3g", "relative_intensity": null, "raman_active": true, "kinetic_energy": "H 95%", "motion": "bends NH₃ groups"}, {"frequency_cm-1": 1629, "symmetry": "B2u (∥ b)", "relative_intensity": 8, "raman_active": false, "kinetic_energy": "H 95%", "motion": "bends NH₃ groups"}, {"frequency_cm-1": 1634, "symmetry": "Ag", "relative_intensity": null, "raman_active": true, "kinetic_energy": "H 95%", "motion": "bends NH₃ groups"}, {"frequency_cm-1": 1643, "symmetry": "B3u (∥ a)", "relative_intensity": 19, "raman_active": false, "kinetic_energy": "H 95%", "motion": "bends NH₃ groups"}, {"frequency_cm-1": 1646, "symmetry": "B2g", "relative_intensity": null, "raman_active": true, "kinetic_energy": "H 95%", "motion": "bends NH₃ groups"}, {"frequency_cm-1": 1653, "symmetry": "B1u (∥ c)", "relative_intensity": 20, "raman_active": false, "kinetic_energy": "H 95%", "motion": "bends NH₃ groups"}, {"frequency_cm-1": 1670, "symmetry": "B3u (∥ a)", "relative_intensity": 3, "raman_active": false, "kinetic_energy": "H 95%", "motion": "bends NH₃ groups"}, {"frequency_cm-1": 1676, "symmetry": "B1u (∥ c)", "relative_intensity": 2, "raman_active": false, "kinetic_energy": "H 95%", "motion": "bends NH₃ groups"}, {"frequency_cm-1": 1677, "symmetry": "Ag", "relative_intensity": null, "raman_active": true, "kinetic_energy": "H 95%", "motion": "bends NH₃ groups"}, {"frequency_cm-1": 1681, "symmetry": "B2g", "relative_intensity": null, "raman_active": true, "kinetic_energy": "H 95%", "motion": "bends NH₃ groups"}, {"frequency_cm-1": 3397, "symmetry": "Ag", "relative_intensity": null, "raman_active": true, "kinetic_energy": "H 98%", "motion": "stretches N–H symmetrically"}, {"frequency_cm-1": 3398, "symmetry": "B3u (∥ a)", "relative_intensity": 44, "raman_active": false, "kinetic_energy": "H 97%", "motion": "stretches N–H symmetrically"}, {"frequency_cm-1": 3399, "symmetry": "B2g", "relative_intensity": null, "raman_active": true, "kinetic_energy": "H 97%", "motion": "stretches N–H symmetrically"}, {"frequency_cm-1": 3399, "symmetry": "B1u (∥ c)", "relative_intensity": 13, "raman_active": false, "kinetic_energy": "H 97%", "motion": "stretches N–H symmetrically"}, {"frequency_cm-1": 3403, "symmetry": "B1u (∥ c)", "relative_intensity": 27, "raman_active": false, "kinetic_energy": "H 98%", "motion": "stretches N–H symmetrically"}, {"frequency_cm-1": 3403, "symmetry": "Ag", "relative_intensity": null, "raman_active": true, "kinetic_energy": "H 98%", "motion": "stretches N–H symmetrically"}, {"frequency_cm-1": 3404, "symmetry": "B3u (∥ a)", "relative_intensity": 2, "raman_active": false, "kinetic_energy": "H 98%", "motion": "stretches N–H symmetrically"}, {"frequency_cm-1": 3406, "symmetry": "B2g", "relative_intensity": null, "raman_active": true, "kinetic_energy": "H 98%", "motion": "stretches N–H symmetrically"}, {"frequency_cm-1": 3477, "symmetry": "Au", "relative_intensity": null, "raman_active": false, "kinetic_energy": "H 92%", "motion": "stretches N–H antisymmetrically"}, {"frequency_cm-1": 3477, "symmetry": "B2u (∥ b)", "relative_intensity": 57, "raman_active": false, "kinetic_energy": "H 92%", "motion": "stretches N–H antisymmetrically"}, {"frequency_cm-1": 3478, "symmetry": "B3g", "relative_intensity": null, "raman_active": true, "kinetic_energy": "H 92%", "motion": "stretches N–H antisymmetrically"}, {"frequency_cm-1": 3478, "symmetry": "B1g", "relative_intensity": null, "raman_active": true, "kinetic_energy": "H 92%", "motion": "stretches N–H antisymmetrically"}, {"frequency_cm-1": 3482, "symmetry": "Au", "relative_intensity": null, "raman_active": false, "kinetic_energy": "H 92%", "motion": "stretches N–H antisymmetrically"}, {"frequency_cm-1": 3483, "symmetry": "B2u (∥ b)", "relative_intensity": 19, "raman_active": false, "kinetic_energy": "H 92%", "motion": "stretches N–H antisymmetrically"}, {"frequency_cm-1": 3483, "symmetry": "B1g", "relative_intensity": null, "raman_active": true, "kinetic_energy": "H 92%", "motion": "stretches N–H antisymmetrically"}, {"frequency_cm-1": 3484, "symmetry": "B3g", "relative_intensity": null, "raman_active": true, "kinetic_energy": "H 92%", "motion": "stretches N–H antisymmetrically"}, {"frequency_cm-1": 3512, "symmetry": "Ag", "relative_intensity": null, "raman_active": true, "kinetic_energy": "H 92%", "motion": "stretches N–H antisymmetrically"}, {"frequency_cm-1": 3512, "symmetry": "B3u (∥ a)", "relative_intensity": 24, "raman_active": false, "kinetic_energy": "H 92%", "motion": "stretches N–H antisymmetrically"}, {"frequency_cm-1": 3513, "symmetry": "B1u (∥ c)", "relative_intensity": 6, "raman_active": false, "kinetic_energy": "H 92%", "motion": "stretches N–H antisymmetrically"}, {"frequency_cm-1": 3513, "symmetry": "B2g", "relative_intensity": null, "raman_active": true, "kinetic_energy": "H 92%", "motion": "stretches N–H antisymmetrically"}, {"frequency_cm-1": 3515, "symmetry": "B3u (∥ a)", "relative_intensity": 15, "raman_active": false, "kinetic_energy": "H 92%", "motion": "stretches N–H antisymmetrically"}, {"frequency_cm-1": 3515, "symmetry": "Ag", "relative_intensity": null, "raman_active": true, "kinetic_energy": "H 92%", "motion": "stretches N–H antisymmetrically"}, {"frequency_cm-1": 3517, "symmetry": "B1u (∥ c)", "relative_intensity": 43, "raman_active": false, "kinetic_energy": "H 92%", "motion": "stretches N–H antisymmetrically"}, {"frequency_cm-1": 3520, "symmetry": "B2g", "relative_intensity": null, "raman_active": true, "kinetic_energy": "H 92%", "motion": "stretches N–H antisymmetrically"}]}, "structure": {"cell": {"a": 5.897, "b": 7.892, "c": 11.794}, "sites": [["Mg", "4c", 0.0018, 0.25, 0.0002], ["N", "4c", 0.2383, 0.25, 0.6236], ["N", "4c", 0.255, 0.25, 0.1291], ["H", "4c", 0.295, 0.25, 0.7051], ["H", "4c", 0.4172, 0.25, 0.0994], ["H", "8d", 0.1333, 0.1477, 0.6168], ["H", "8d", 0.2438, 0.1479, 0.1818], ["Br", "8d", 0.2227, 0.0017, 0.8857]], "relaxed_in": "r²SCAN+rVV10", "starting_structure": "a calculated one from the Materials Project"}, "ground_state": {"method": "r²SCAN+rVV10", "program": "dft", "energy_above_hull_meV_per_atom": 0, "magnetic_order": "none"}, "notes_on_the_results": {"notes": ["The second strongest line, at 1274 cm⁻¹, is 88% as strong as the strongest, so a small error could make them change places.", "The Born charges, as means over directions and each element's atoms, are 2.10 for Mg, −0.93 for N, 0.33 for H and −1.11 for Br. A line's dipole needn't follow from the mean Born charges, since their principal values run from 1.61 to 2.50 for Mg."]}, "run_times": {"this_property": ["r²SCAN+rVV10 finite-difference Γ-point phonons with their ground state (44 atoms, 16 k-points): 2.9 min on 16 vCPUs (AMD EPYC).", "r²SCAN DFPT permittivity and Born charges with their ground state (44 atoms, 16 k-points, further k-points of its own for the field's response): 27 s on 16 vCPUs (AMD EPYC).", "Together these used 53 vCPU-minutes."]}}